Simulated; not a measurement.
{"formula": "Li2Pd3B", "space_group": "P4_332", "property": "sound speeds, the Debye temperature, and rough estimates of the thermal conductivity", "method": {"name": "Christoffel's equation for sound, starting from the crystal as relaxed in r²SCAN+D4", "program": "dft", "run_in": "r²SCAN+D4", "by_quantity": ["Debye temperature, longitudinal speed of sound, transverse speed of sound: r²SCAN+D4, from the elastic constants"], "in_general": "The elastic constants, from strained cells in the ground state's own method, give the speeds and the Debye temperature. Cahill's model gives the conductivity of a glass, and Slack's formula a rough one for the crystal, with no scattering calculated and the anharmonicity guessed from Poisson's ratio. In our test on 51 measured crystals, with r²SCAN's elastic constants, Slack's was typically off by a factor of 2.6, either way. The ground state's own program gives the stresses. Our own scripts fit the elastic constants to them, and apply the published formulas."}, "caution": "Some of these results are doubtful; see the notes after them.", "structure": {"cell": {"a": 6.749}, "sites": [["Li", "8c", 0.4454, 0.4454, 0.4454], ["Pd", "12d", 0.125, 0.6938, 0.5562], ["B", "4a", 0.125, 0.125, 0.125]], "relaxed_in": "r²SCAN+D4", "starting_structure": "a measured one from the Crystallography Open Database"}, "values": {"longitudinal_sound_speed_of_a_polycrystal_in_km/s": 4.85, "shear_sound_speed_of_a_polycrystal_in_km/s": 2.1, "Debye_mean_of_the_sound_speeds_in_km/s": 2.34, "highest_sound_speed_in_any_direction_in_km/s": 5.17, "lowest_sound_speed_in_any_direction_in_km/s": 1.52, "acoustic_impedance_of_a_polycrystal_in_MRayl": 36.0, "Debye_temperature_from_the_elastic_constants_in_K": 298, "least_lattice_thermal_conductivity_at_300_K_by_Cahill's_model_in_W/(m_K)": 0.83, "lattice_thermal_conductivity_at_300_K_by_Slack's_formula_in_W/(m_K)": null}, "notes_on_the_results": {"notes": ["Sound, from the elastic constants by the DFT code's r²SCAN+D4: in a polycrystal 4.85 km/s lengthwise and 2.10 in shear, from a bulk modulus of 131 GPa, a shear modulus of 32.9 GPa and a density of 7.43 g/cm³. Its acoustic impedance is 36.0 MRayl.", "The three waves' speeds in km/s are 4.55, 2.61 and 2.61 along a. Over all directions they range from 1.52 to 5.17.", "Debye temperature: 298 K, from a mean speed of 2.34 km/s, which is over the single crystal's directions and weights the slowest waves most.", "Cahill's model gives 0.83 W/(m K) at 300 K for the conductivity that its lattice would have as a glass, which is roughly the least that it could have.", "In r²SCAN+D4 it is a metal, whose electrons carry and scatter heat, so Slack's estimate is left out.", "A strain moves atoms by up to 0.12 Å, so a constant may depend on the strain's size.", "A scan of these strained cells with the program dftd4 found no sharp step in D4."]}, "run_times": {"this_calculation": ["r²SCAN+D4 relaxation in a fixed cell for the elastic constants, 7 runs (24 atoms, 10×10×10 k-mesh): from 66 s (3 steps) to 12 min (11 steps) on 16 vCPUs, summing to 49 min.", "r²SCAN+D4 single point for the elastic constants (24 atoms, 10×10×10 k-mesh): 22 s on 16 vCPUs (AMD EPYC).", "dftd4, D4 dispersion coefficients under strain (24 atoms): 1 s on 4 vCPUs (Intel Xeon).", "Together these used 13 vCPU-hours."]}}